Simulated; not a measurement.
{"formula": "YBiF6", "space_group": "Fm-3m", "property": "electric field gradients and quadrupole couplings", "method": {"name": "r²SCAN", "program": "dft", "known_error": "In our tests on 74 crystals, 83 quadrupole couplings of various elements lay typically 10% from the measured ones, and within 25% four times in five, though small ones can be far off."}, "notes": ["The gradients are for atoms at rest. Vzz is the tensor's principal value of largest size.", "Spin–orbit coupling is left out, which can move the gradients at and beside Bi. In our tests it moved some heavy elements' by next to nothing, and Bi's in Bi₂Se₃ by over half.", "The remaining notes are on the crystal's structure and ground state.", "Without spin–orbit coupling, the gap in r²SCAN of a compound of Pb, Bi or Po can be far wider than the real one, as it is in PbTe and Bi₂Te₃.", "With spin–orbit coupling a gap in r²SCAN is usually too narrow, so it needn't be nearer the real one than the gap without."], "structure": {"cell": {"a": 8.882}, "sites": [["Y", "4a", 0, 0, 0], ["Bi", "4b", 0.5, 0.5, 0.5], ["F", "24e", 0.245, 0, 0]], "relaxed_in": "r²SCAN", "starting_structure": "a calculated one from the Alexandria database"}, "values": {"sites": {"Y": {"Vzz_1e21_V_per_m2": 0.0}, "Bi": {"Vzz_1e21_V_per_m2": 0.0}, "F": {"Vzz_1e21_V_per_m2": 6.37, "asymmetry": 0.0, "Vzz_axis": "along ⟨100⟩ (along its bonds to Bi and Y)"}}}, "ground_state": {"method": "r²SCAN", "program": "dft", "energy_above_hull_meV_per_atom": 117, "magnetic_order": "none"}, "notes_on_the_results": {"notes": ["Among the atoms of F, Vzz lies along 3 different directions.", "By Löwdin's projections, F's p orbital along the axis of Vzz holds 1.80 electrons, and the two across it 1.92 each on average. These counts move charge from anions to cations, so they compare only between sites with like neighbours, and to about 0.03 electron. In our tests an imbalance of under 0.2 electron followed the gradient poorly.", "The remaining notes are on the crystal's structure and ground state.", "The crystal's relaxation began in space group R-3 with 8 atoms in the primitive cell, and ended within 0.03 Å of the higher symmetry of space group Fm-3m."]}, "run_times": {"this_property": ["r²SCAN single point with electric field gradients (8 atoms, 6×6×6 k-mesh): 8 s on 4 vCPUs (AMD EPYC).", "r²SCAN single point (8 atoms, 6×6×6 k-mesh): 10 s on 4 vCPUs (AMD EPYC).", "Together these used 72 vCPU-seconds."]}}